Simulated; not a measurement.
{"material": "amorphous Si₈₆Ca₈B₆ oxynitride with 79% N", "family": "silicate glasses and oxynitrides", "design": {"base": "Si", "second": "B", "second_percent": 6, "third": "Ca", "third_percent": 8, "fourth": null, "fourth_percent": 0, "nitrogen": 79}, "nominal_atomic_percent": {"B": 2.55, "Ca": 3.4, "N": 45.45, "O": 12.08, "Si": 36.52}, "method": "One cell of this glass, which learned potentials quenched from the melt and DFT then relaxed. One cell's values scatter about the glass's. Springs kept the hot anions from pairing. So fast a quench leaves more disorder than a real glass has, and the composition may really crystallise or unmix. VASP then calculated the cells in r²SCAN+rVV10 at one k-point, without spin. A cell counts as relaxed if no force is over 0.15 eV/Å. A learned potential proposes how the ions follow a strain or a field, and directions in which it slides are pinned. That can leave one cell's modulus a fifth too high. The moduli are Voigt's averages, an upper bound. Neighbours are counted within 1.32 times the cation's usual distance to its three nearest anions, and their means are over the cations. The mean bond length averages each kind of bond's median. The formation energy is from the elements' crystals and molecules, whose runs had their own cutoff and k-meshes, with no correction. The electrons' responses are plain r²SCAN's. The spectrum is of independent electrons on a finer mesh, with the empty bands raised by HSE06's shift. Tauc's line is fitted where α is 30,000 to 200,000 per cm, and no gap is given where it ends well below the cells' lowest transitions. The index is at 633 nm, from ε∞ in a finite field, with that spectrum's dispersion.", "check_against_measurements": {"summary": "Against measurements on dense films and bulk glasses of oxides and oxynitrides, this method's mean error, and its root-mean-square error in a change, were: density 1% low and 5% (45 cases); Young's modulus 18% low and 21% (29 cases); index 1% high and 3% (34 cases); dielectric constant κ 3% low and 37% (76 cases); Tauc gap 13% low and 23% (31 cases, and 1 with no value). Over amorphous materials of all sorts, they were 1% high and 2% for 50 bond lengths, and 1% high and 13% for 53 coordination numbers. No formation energy or thermal conductivity was compared.", "properties": {"density": {"bar": "met", "least_change_taken_as_resolved": "12%"}, "Young's modulus": {"bar": "missed, with an error in a change of 21% (23% among films), against a bar of 11% and 64% for predicting no change", "least_change_taken_as_resolved": "26%"}, "refractive index": {"bar": "missed, with an error in a change of 4.1% among films, against a bar of 3.5% and 19% for predicting no change", "least_change_taken_as_resolved": "7%"}, "dielectric constant κ": {"bar": "missed, with an error in a change of 37% (45% among films), against a bar of 15% and 90% for predicting no change", "least_change_taken_as_resolved": "45%"}, "Tauc gap": {"bar": "missed, with an error in a change of 23%, against a bar of 9% and 39% for predicting no change", "least_change_taken_as_resolved": "26%"}, "mean bond length": {"bar": "missed, with an error in a change of 2.7% among films, against a bar of 2% and 22% for predicting no change", "least_change_taken_as_resolved": "4%"}, "mean coordination number": {"bar": "missed, with an error in a change of 13% (15% among films), against a bar of 10% and 69% for predicting no change", "least_change_taken_as_resolved": "17%"}}}, "atoms_in_the_cell": {"B": 3, "Ca": 3, "N": 45, "O": 12, "Si": 36}, "density_g_per_cm3": 2.964, "youngs_modulus_gpa": 213.87, "mean_coordination": 4.167, "mean_bond_length_angstrom": 1.804, "formation_energy_ev_per_atom": -1.473, "static_dielectric_constant": 8.136, "refractive_index": 1.945, "tauc_gap_ev": 4.635, "bulk_modulus_gpa": 143.404, "shear_modulus_gpa": 85.45, "electronic_dielectric_constant": 3.683, "hse06_gap_between_levels_at_gamma_ev": 4.292, "failures": [], "structure_from_the_learned_potential": {"cubic_cell_side_angstrom": 10.359, "positions_angstrom": {"B": [[7.426, 5.065, 5.48], [2.445, 7.952, 0.374], [6.562, 6.476, 3.473]], "Ca": [[5.129, 9.639, 5.432], [9.656, 7.578, 9.205], [9.714, 3.975, 3.063]], "N": [[8.884, 8.308, 6.647], [10.233, 2.333, 4.759], [1.946, 2.417, 10.255], [2.45, 0.746, 4.328], [4.255, 1.017, 9.358], [2.868, 6.286, 3.966], [0.061, 4.344, 0.586], [0.917, 8.809, 8.01], [3.68, 7.307, 1.092], [5.825, 2.89, 2.544], [5.437, 5.166, 0.374], [2.692, 5.514, 6.773], [5.159, 5.62, 8.085], [0.218, 0.038, 1.084], [6.547, 7.569, 2.438], [1.88, 0.916, 8.018], [0.982, 7.372, 5.64], [2.042, 2.445, 5.924], [1.125, 7.489, 0.484], [2.807, 9.115, 9.835], [5.34, 9.398, 0.719], [5.095, 1.666, 5.836], [9.332, 0.687, 8.935], [5.759, 5.315, 3.178], [2.792, 4.621, 1.556], [7.987, 5.518, 6.695], [7.782, 3.968, 1.454], [4.341, 9.071, 3.343], [7.352, 6.343, 4.665], [8.084, 9.116, 0.364], [6.858, 2.276, 7.942], [0.054, 5.795, 8.009], [0.656, 6.08, 2.978], [3.661, 3.168, 7.876], [6.98, 3.699, 5.177], [9.476, 8.177, 2.514], [8.091, 1.156, 6.109], [0.282, 0.041, 6.21], [9.559, 3.151, 7.46], [2.77, 5.131, 9.585], [1.503, 8.877, 3.269], [7.96, 4.98, 9.252], [4.258, 4.064, 5.071], [2.961, 0.399, 1.59], [8.849, 6.462, 0.97]], "O": [[6.367, 1.982, 0.091], [9.475, 0.052, 3.744], [3.93, 7.991, 7.88], [6.409, 7.894, 6.841], [1.833, 3.795, 3.802], [3.037, 9.732, 6.541], [6.485, 10.14, 8.797], [4.69, 6.798, 5.635], [0.999, 2.047, 2.451], [8.332, 1.292, 1.41], [6.566, 7.386, 9.498], [0.388, 4.739, 5.647]], "Si": [[6.341, 5.713, 9.354], [9.026, 4.837, 7.867], [9.047, 0.23, 0.341], [3.832, 2.8, 6.166], [9.464, 0.862, 5.125], [2.913, 1.969, 8.893], [1.689, 4.13, 0.247], [1.011, 5.908, 6.653], [7.794, 7.182, 6.188], [5.647, 3.802, 4.051], [3.61, 5.639, 5.308], [3.735, 5.677, 0.579], [2.685, 9.064, 8.121], [6.143, 4.495, 1.755], [1.473, 7.307, 4.003], [0.114, 8.578, 6.449], [0.024, 9.553, 2.664], [8.069, 7.869, 1.646], [3.547, 4.861, 8.133], [5.918, 1.331, 9.051], [5.043, 7.069, 7.19], [2.917, 9.921, 3.134], [2.122, 5.135, 2.976], [8.51, 1.77, 7.753], [8.848, 4.846, 0.386], [3.894, 10.19, 0.227], [7.103, 2.345, 1.461], [4.943, 8.256, 1.99], [6.659, 2.228, 6.179], [0.055, 6.937, 1.627], [0.378, 3.203, 6.157], [6.54, 8.983, 9.943], [1.529, 1.249, 1.141], [1.552, 2.203, 4.035], [0.408, 0.133, 8.102], [2.043, 0.639, 6.086]]}}, "structure_relaxed_by_dft": {"cubic_cell_side_angstrom": 10.363, "positions_angstrom": {"B": [[7.432, 5.068, 5.478], [2.433, 7.955, 0.368], [6.565, 6.484, 3.473]], "Ca": [[5.117, 9.644, 5.456], [9.66, 7.579, 9.207], [9.74, 3.979, 3.073]], "N": [[8.891, 8.316, 6.653], [10.238, 2.333, 4.765], [1.955, 2.418, 10.273], [2.469, 0.74, 4.357], [4.245, 1.016, 9.348], [2.862, 6.294, 3.97], [0.063, 4.325, 0.601], [0.921, 8.814, 8.014], [3.675, 7.314, 1.091], [5.841, 2.884, 2.557], [5.439, 5.171, 0.378], [2.698, 5.523, 6.777], [5.176, 5.603, 8.084], [0.217, 0.046, 1.081], [6.549, 7.567, 2.429], [1.819, 1.016, 7.99], [0.992, 7.388, 5.646], [2.043, 2.462, 5.913], [1.12, 7.484, 0.47], [2.805, 9.125, 9.83], [5.338, 9.398, 0.715], [5.097, 1.675, 5.823], [9.33, 0.687, 8.942], [5.768, 5.316, 3.183], [2.794, 4.63, 1.562], [7.993, 5.524, 6.697], [7.787, 3.959, 1.449], [4.349, 9.071, 3.357], [7.369, 6.355, 4.659], [8.087, 9.114, 0.355], [6.851, 2.276, 7.941], [0.058, 5.793, 8.013], [0.651, 6.091, 2.979], [3.665, 3.166, 7.868], [6.98, 3.699, 5.183], [9.483, 8.19, 2.498], [8.093, 1.155, 6.109], [0.283, 0.04, 6.207], [9.553, 3.158, 7.457], [2.783, 5.123, 9.59], [1.501, 8.892, 3.267], [7.966, 4.984, 9.256], [4.252, 4.071, 5.066], [2.966, 0.39, 1.59], [8.856, 6.455, 0.974]], "O": [[6.363, 1.986, 0.082], [9.466, 0.056, 3.747], [3.931, 7.947, 7.871], [6.419, 7.899, 6.845], [1.807, 3.799, 3.789], [3.052, 9.765, 6.611], [6.478, 10.138, 8.794], [4.711, 6.786, 5.629], [1.014, 2.023, 2.473], [8.316, 1.276, 1.412], [6.568, 7.386, 9.496], [0.387, 4.753, 5.645]], "Si": [[6.348, 5.709, 9.359], [9.028, 4.841, 7.867], [9.047, 0.227, 0.338], [3.833, 2.803, 6.156], [9.467, 0.863, 5.133], [2.904, 1.981, 8.89], [1.699, 4.125, 0.255], [1.016, 5.918, 6.656], [7.808, 7.186, 6.181], [5.648, 3.801, 4.057], [3.61, 5.645, 5.306], [3.736, 5.681, 0.584], [2.688, 8.989, 8.132], [6.144, 4.499, 1.759], [1.469, 7.32, 4.003], [0.115, 8.592, 6.452], [0.02, 9.567, 2.664], [8.073, 7.867, 1.642], [3.558, 4.854, 8.132], [5.909, 1.331, 9.047], [5.071, 7.047, 7.187], [2.926, 9.928, 3.143], [2.118, 5.143, 2.979], [8.508, 1.771, 7.761], [8.854, 4.842, 0.387], [3.897, 10.197, 0.221], [7.095, 2.342, 1.457], [4.944, 8.26, 1.991], [6.661, 2.229, 6.181], [0.054, 6.943, 1.625], [0.375, 3.214, 6.161], [6.544, 8.985, 9.946], [1.535, 1.247, 1.145], [1.565, 2.201, 4.053], [0.415, 0.141, 8.121], [2.039, 0.659, 6.121]]}}, "run_times": ["melt and quench on the learned potential PET-MAD-S 1.6 (with VASP's single points, to correct its pressure), 6 runs (97 to 101 atoms): 5,978 to 6,416 s each on 4 vCPUs (AMD EPYC).", "r²SCAN+rVV10 relaxation in VASP, 6 runs (97 to 101 atoms): 273 to 536 s each on 16 vCPUs (AMD EPYC, Intel Xeon).", "r²SCAN response to a field in VASP, 4 runs (99 to 101 atoms): 487 to 1,328 s each on 16 vCPUs (AMD EPYC, Intel Xeon).", "r²SCAN+rVV10 force constants in VASP, 4 runs (99 to 101 atoms): 453 to 525 s each on 16 vCPUs (AMD EPYC, Intel Xeon).", "r²SCAN+rVV10 elastic constants in VASP, 6 runs (97 to 101 atoms): 469 to 1,109 s each on 16 vCPUs (AMD EPYC, Intel Xeon).", "HSE06 levels in VASP, 4 runs (99 to 101 atoms): 77 to 128 s each on 16 vCPUs (AMD EPYC, Intel Xeon).", "r²SCAN optical spectrum in VASP, 4 runs (99 to 101 atoms): 445 to 676 s each on 16 vCPUs (AMD EPYC, Intel Xeon)."]}